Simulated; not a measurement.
{"formula": "Ni7PtSi8", "space_group": "P-1", "property": "pair of antisites", "of": {"defect": "Ni and Pt on each other's sites", "charge": 0}, "method": {"name": "r²SCAN supercell, relaxed in a fixed cell", "program": "dft", "known_error": "It wasn't checked against measurement; in seven tests a larger cell changed it by up to 0.34 eV, and may change it by more where the two atoms aren't neighbours or leave their sites."}, "notes": ["Two nearby atoms of unlike elements, from among Ni, Pt and Si, were exchanged in a supercell of 64 atoms that repeats every 8.8 Å, and all atoms were relaxed in the fixed cell.", "An element's sites are numbered in the order in which the structure lists them.", "The values leave out spin–orbit coupling."], "structure": {"cell": {"a": 7.656, "b": 7.673, "c": 8.5, "alpha": 114.29, "beta": 114.22, "gamma": 95.03}, "sites": [["Ni", "2i", 0.0292, 0.3394, 0.3762], ["Ni", "2i", 0.1637, 0.9691, 0.6253], ["Ni", "2i", 0.2244, 0.914, 0.1265], ["Ni", "2i", 0.279, 0.5909, 0.8706], ["Ni", "2i", 0.3424, 0.53, 0.3794], ["Ni", "2i", 0.4132, 0.2199, 0.1277], ["Ni", "2i", 0.4682, 0.1573, 0.6195], ["Pt", "2i", 0.0911, 0.2807, 0.8744], ["Si", "2i", 0.066, 0.6376, 0.386], ["Si", "2i", 0.1123, 0.1903, 0.1305], ["Si", "2i", 0.1407, 0.067, 0.3815], ["Si", "2i", 0.2114, 0.6211, 0.1369], ["Si", "2i", 0.3071, 0.8889, 0.8759], ["Si", "2i", 0.3626, 0.4452, 0.6254], ["Si", "2i", 0.4018, 0.3054, 0.8744], ["Si", "2i", 0.4431, 0.8617, 0.6256]], "relaxed_in": "r²SCAN", "starting_structure": "an ordered model of a disordered alloy, made by putting other elements into a structure from the Materials Project or the Crystallography Open Database and relaxing it with the learned potential PET-OMat"}, "values": {"energy_to_exchange_two_nearby_atoms_eV": -0.01}, "ground_state": {"method": "r²SCAN", "program": "dft", "energy_above_hull_meV_per_atom": 6, "magnetic_order": "none"}, "notes_on_the_results": {"notes": ["The cheapest pair is Ni5–Pt (3.91 Å), whose exchange takes −0.01 eV. Since that is below zero, the crystal is lower with some atoms exchanged than in this order.", "The mean distance to the atoms that were nearest to each site goes from 2.35 to 2.45 Å with Pt on Ni5's site (6 Si, which end at 2.36 to 2.52 Å) and from 2.44 to 2.34 Å with Ni on Pt's site (6 Si).", "A learned potential (PET-OMat) gave DFT its first guesses, and found no other low minimum by pushing the atoms around this pair, leaving aside any in which it goes back. Also relaxed: Ni5–Pt (3.41 Å), at the same energy; Ni6–Pt (2.76 Å), 0.02 eV higher; Ni4–Pt (2.69 Å), 0.02 eV higher; Ni2–Pt (2.75 Å), 0.02 eV higher; Ni3–Pt (2.72 Å), 0.03 eV higher; Ni1–Pt (4.23 Å), 0.03 eV higher; Ni7–Pt (4.17 Å), 0.03 eV higher; Ni1–Pt (4.16 Å), 0.03 eV higher; Ni1–Pt (4.33 Å), 0.04 eV higher; Ni7–Pt (4.33 Å), 0.04 eV higher; Ni1–Pt (4.28 Å), 0.05 eV higher; Ni7–Pt (4.22 Å), 0.05 eV higher; and 1 more. Further pairs were relaxed only with that potential, which puts Ni6–Si2 (2.30 Å), Ni4–Si5 (2.26 Å), Ni5–Si6 (2.27 Å) and 86 more higher, though it can misrank them."]}, "run_times": {"this_property": ["The learned potential PET-OMat, relaxations of a supercell with an antisite pair (64 atoms, 103 defect positions): 74 s on 16 vCPUs (Intel Xeon).", "r²SCAN relaxation in a fixed cell, 15 runs (64 atoms, 3×3×3 k-mesh, 4 steps): 69 s to 1.9 min each on 16 vCPUs (AMD EPYC), summing to 22 min.", "r²SCAN single point, 43 runs: from 1.8 min (64 atoms, 3×3×3 k-mesh, spin-polarised) to 7.4 min (64 atoms, 200 k-points) on 16 vCPUs, summing to 2.5 h.", "r²SCAN single point (32 atoms, 54 k-points): 35 s on 4 vCPUs (AMD EPYC 9R45).", "Together these used 46 vCPU-hours.", "Its runs, timed or not, include those on the perfect crystal."]}}